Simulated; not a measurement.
{"formula": "CrSbSe3", "space_group": "P2_1/m", "property": "band gap and magnetic moments under pressure", "method": {"name": "r²SCAN+rVV10, from cells of slightly less and more volume with the shape and atoms relaxed, at 0 K", "program": "dft", "known_error": "In our tests of r²SCAN on nine mostly stiff crystals without moments, the gap's dE/d ln V was on average 1.0 eV from the measured one and its dE/dP 7 meV per GPa, though a soft crystal's error per GPa can be many times that, and those tests say nothing of a magnet's slopes."}, "notes": ["Its molecules, chains or layers are only weakly bound to one another, so the modulus, and any slope per GPa, is rough.", "The slopes leave out spin–orbit coupling, which can change them.", "The remaining notes are on the crystal's structure and ground state.", "r²SCAN+rVV10 can choose the wrong magnetic order, or give one to a crystal that really has none."], "caution": "The crystal's structure or ground state is in some doubt; see the notes after the results.", "structure": {"cell": {"a": 6.75, "b": 3.789, "c": 9.477, "beta": 90.03}, "sites": [["Cr", "2e", 0.0733, 0.25, 0.3312], ["Sb", "2e", 0.4179, 0.25, 0.6987], ["Se", "2e", 0.0713, 0.25, 0.8242], ["Se", "2e", 0.3858, 0.25, 0.1601], ["Se", "2e", 0.7942, 0.25, 0.5121]], "relaxed_in": "r²SCAN+rVV10", "starting_structure": "a calculated one from the Alexandria database"}, "values": {"gap_slope_with_pressure_meV_per_GPa": -84.7, "gap_slope_with_log_volume_eV": 2.69, "least_direct_gap_slope_with_log_volume_eV": 1.65, "log_moment_slope_with_log_volume": 0.22, "hydrostatic_bulk_modulus_GPa": 31.7}, "ground_state": {"method": "r²SCAN+rVV10", "program": "dft", "energy_above_hull_meV_per_atom": 46, "band_gap_eV": 0.12, "band_gap_with_spin_orbit_eV": 0.11, "magnetic_order": "ferromagnetic", "kind_of_order_is_decided_in_this_method": false}, "notes_on_the_results": {"notes": ["With 1% less and more volume (steps of 0.01 in ln V), and the shape and atoms relaxed, in the same magnetic order, the pressure changes by +0.34 and −0.30 GPa, which is a bulk modulus of 31.7 GPa. Each 1% of volume changes a by 0.19%, b by 0.15% and c by 0.66%, and the angles too.", "The r²SCAN+rVV10 gap changes by −27 meV when squeezed and by +27 meV when stretched, so dE/d ln V is 2.69 eV and dE/dP is −84.7 meV per GPa.", "The least direct gap changes by −17 meV when squeezed and by +16 meV when stretched, so its dE/d ln V is 1.65 eV and its dE/dP is −52.1 meV per GPa.", "The integral of the spin density's size, which is 0.77 μB per atom, changes by −0.23% when squeezed and by +0.21% when stretched, so d ln m/d ln V is 0.22. The net moment doesn't change.", "The remaining notes are on the crystal's structure and ground state.", "The crystal lies 46 meV per atom above another structure of this formula, one from the Materials Project in space group Pnma.", "The magnetic order is undecided, since the lowest states are too close to rank with confidence.", "The gap depends on the order: in r²SCAN+rVV10 and on the same k-points, another state, with opposed spins and no net moment, has a gap that is 0.22 eV wider.", "Calculated moments can open a gap as narrow as this crystal's in one that is really a metal, as r²SCAN's do in TaSe₂, though a real gap may also be wider."]}, "run_times": {"this_property": ["r²SCAN+rVV10 relaxation in a fixed cell, 9 runs (10 atoms, 168 k-points, spin-polarised): from 20 s (4 steps) to 3.2 min (7 steps) on 16 vCPUs, summing to 9.8 min.", "r²SCAN+rVV10 single point with band energies, 3 runs (10 atoms, 168 k-points, spin-polarised): from 25 s (bands at 158 k-points) to 45 s (bands at 162 k-points) on 16 vCPUs (Intel Xeon), summing to 1.8 min.", "Together these used 3.1 vCPU-hours."]}}